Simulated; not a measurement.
{"formula": "Y3IrGa3Sn2", "space_group": "P-62m", "property": "Bader charges", "method": {"name": "r²SCAN, with Bader's analysis of the density", "program": "our DFT code", "known_error": "In our tests on over 100 crystals, our DFT code's and VASP's mean charges of an element differed by 0.01 e in the median, and by about 0.3 e at most, in perchlorates, where our DFT code's match a calculation with all the electrons."}, "notes": ["A Bader charge is not an oxidation state: in a salt it's usually smaller, and in an alloy it also counts how the atoms share the space.", "Our own script averages the atoms' charges, and gives any maximum of the density on a bond between two like atoms of a non-metal or metalloid to those atoms.", "Electrons between the atoms, as in an electride, count as an atom's unless the density has a maximum there.", "The values leave out spin–orbit coupling."], "values": {"mean_charges_e": {"Y": 1.6, "Ir": -1.73, "Ga": -0.04, "Sn": -1.48}, "mean_basin_volumes_Å3": {"Y": 16.5, "Ir": 25.8, "Ga": 18.6, "Sn": 32.6}}, "structure": {"cell": {"a": 7.254, "c": 4.303}, "sites": [["Y", "3f", 0.3911, 0, 0], ["Ir", "1a", 0, 0, 0], ["Ga", "3g", 0.7796, 0, 0.5], ["Sn", "2d", "1/3", "2/3", 0.5]], "relaxed_in": "r²SCAN", "starting_structure": "a calculated one from the Alexandria database"}, "ground_state": {"method": "r²SCAN", "program": "our DFT code", "energy_above_hull_meV_per_atom": 27, "magnetic_order": "none"}, "run_times": {"this_property": ["Our DFT code, r²SCAN single point with Bader charges (9 atoms, 588 k-points): 31 s on 4 vCPUs (AMD EPYC)."]}}